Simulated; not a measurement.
{"formula": "LiUNbO6", "space_group": "P2_1/c", "property": "elastic stiffness", "method": {"name": "r²SCAN, from the stresses under strains of about 1% with the atoms relaxed, at 0 K", "program": "dft", "known_error": "In our tests of r²SCAN on semiconductors and insulators without moments, the bulk modulus was typically 6% from the measured one (167 crystals), and the shear modulus 4%, mostly too high (57)."}, "notes": ["The constants are the independent ones, in Voigt's notation, with x along a and y in the plane of a and b.", "The first three moduli are a polycrystal's, as Hill's means of Reuss's and Voigt's bounds, and they give the sound speeds and the Debye temperature. The hydrostatic bulk modulus is a single crystal's, in the limit of zero pressure. The minimum conductivity is Cahill's estimate of what vibrations alone would carry in the same solid fully disordered, at high temperature, and isn't the crystal's.", "An elastically stable crystal can still have unstable vibrations.", "The values leave out spin–orbit coupling.", "The remaining notes are on the crystal's structure and ground state.", "Where empty 5f levels set the gap, that in r²SCAN can be far narrower than a hybrid functional's, and we haven't tested it against measurement.", "With spin–orbit coupling a gap in r²SCAN is usually too narrow, so it needn't be nearer the real one than the gap without."], "caution": "The crystal's structure or ground state is in some doubt; see the notes after the results.", "values": {"bulk_modulus_GPa": 105, "shear_modulus_GPa": 54.9, "young_modulus_GPa": 140, "poisson_ratio": 0.28, "elastically_stable": true, "elastic_constants_GPa": {"C11": 122, "C12": 43.3, "C13": 39.7, "C22": 281, "C23": 120, "C33": 249, "C44": 76.4, "C55": 40.1, "C66": 35.6, "C15": 2.9, "C25": -15.2, "C35": -29.9, "C46": -8.0}, "density_g_per_cm3": 5.89, "hydrostatic_bulk_modulus_GPa": 92.8, "bulk_modulus_bounds_GPa": [92.8, 118], "shear_modulus_bounds_GPa": [49.5, 60.3], "universal_anisotropy_index": 1.4, "bulk_over_shear_modulus": 1.92, "young_moduli_along_x_y_z_GPa": [112, 217, 179], "linear_compressibilities_along_x_y_z_per_TPa": [6.78, 1.6, 2.39], "longitudinal_sound_speed_km_per_s": 5.5, "transverse_sound_speed_km_per_s": 3.05, "mean_sound_speed_km_per_s": 3.4, "debye_temperature_K": 424, "minimum_lattice_thermal_conductivity_W_per_m_K": 1.1}, "structure": {"cell": {"a": 10.244, "b": 6.439, "c": 7.551, "beta": 100.81}, "sites": [["Li", "4e", 0.0014, 0.0001, 0.3184], ["U", "4e", 0.307, 0.1987, 0.5786], ["Nb", "4e", 0.2748, 0.7493, 0.8192], ["O", "4e", 0.0975, 0.7483, 0.275], ["O", "4e", 0.1251, 0.161, 0.5332], ["O", "4e", 0.296, 0.0527, 0.2855], ["O", "4e", 0.3035, 0.0477, 0.868], ["O", "4e", 0.3107, 0.6745, 0.0788], ["O", "4e", 0.4875, 0.2176, 0.6249]], "relaxed_in": "r²SCAN", "starting_structure": "a calculated one from the Materials Project"}, "ground_state": {"method": "r²SCAN", "program": "dft", "energy_above_hull_meV_per_atom": 0, "magnetic_order": "none"}, "notes_on_the_results": {"notes": ["The remaining notes are on the crystal's structure and ground state.", "The ground state's band edges weren't searched for again with spin–orbit coupling, so its gap with that may be too wide."]}, "run_times": {"this_property": ["r²SCAN relaxation in a fixed cell for the elastic constants, 9 runs (36 atoms, 48 k-points): from 26 s (4 steps) to 82 s (7 steps) on 16 vCPUs (AMD EPYC), summing to 6.8 min."]}}